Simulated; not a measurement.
{"formula": "Ca5ScAu6", "space_group": "Cmmm", "property": "Bader charges", "method": {"name": "r²SCAN, with Bader's analysis of the density", "program": "our DFT code", "known_error": "In our tests on over 100 crystals, our DFT code's and VASP's mean charges of an element differed by 0.01 e in the median, and by about 0.3 e at most, in perchlorates, where our DFT code's match a calculation with all the electrons."}, "notes": ["Sites are numbered by element in the order of the structure's list, and are given only where an element's atoms differ by 0.05 e or more.", "A Bader charge is not an oxidation state: in a salt it's usually smaller, and in an alloy it also counts how the atoms share the space.", "Our own script averages the atoms' charges, and gives any maximum of the density on a bond between two like atoms of a non-metal or metalloid to those atoms.", "Electrons between the atoms, as in an electride, count as an atom's unless the density has a maximum there.", "The values leave out spin–orbit coupling."], "values": {"mean_charges_e": {"Ca": 1.38, "Sc": 1.64, "Au": -1.42}, "charges_of_unlike_sites_e": {"Au1": -1.37, "Au2": -1.45}, "mean_basin_volumes_Å3": {"Ca": 13.7, "Sc": 11.5, "Au": 32.1}}, "structure": {"cell": {"a": 5.018, "b": 15.268, "c": 7.105}, "sites": [["Ca", "2a", 0, 0, 0], ["Ca", "4i", 0, 0.333, 0], ["Ca", "4j", 0, 0.3302, 0.5], ["Sc", "2d", 0, 0, 0.5], ["Au", "4l", 0, 0.5, 0.2799], ["Au", "8n", 0, 0.1548, 0.2612]], "relaxed_in": "r²SCAN", "starting_structure": "a calculated one from the Alexandria database"}, "ground_state": {"method": "r²SCAN", "program": "our DFT code", "energy_above_hull_meV_per_atom": 43, "magnetic_order": "none"}, "run_times": {"this_property": ["Our DFT code, r²SCAN single point with Bader charges (12 atoms, 320 k-points): 13 s on 16 vCPUs (AMD EPYC)."]}}